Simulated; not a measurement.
{"material": "amorphous Ge₂₉Sb₁₉Si₁₃Se₃₉", "nominal_atomic_percent": {"Ge": 29.0, "Sb": 19.0, "Se": 39.0, "Si": 13.0}, "how_its_cells_were_made": "A learned potential (a NEP) cooled 6 melts of about 100 atoms (starting temperature 1200 K) at 0.7 K/ps, under 0.3 GPa, and another, PET-MAD, annealed them. VASP, in r²SCAN+rVV10 without spin, then relaxed each glass's atoms and volume at 0 K. The melts were cooled under a load, which was chosen to bring six trial glasses near their measured densities. So fast a quench leaves more disorder than a real glass has, and the composition may really crystallise or unmix.", "cell": "Number 5 of 6. One cell's values scatter about the glass's.", "atoms_in_the_cell": {"Ge": 28, "Sb": 18, "Se": 38, "Si": 13}, "structure": {"method": "A learned potential's quench, last relaxed in r²SCAN+rVV10 by our DFT code.", "cubic_cell_side_angstrom": 13.868, "positions_angstrom": {"Ge": [[8.69, 8.29, 11.67], [13.69, 4.56, 10.32], [9.93, 10.01, 12.98], [0.13, 0.14, 6.11], [9.81, 8.13, 9.37], [9.56, 3.95, 7.21], [4.8, 0.21, 9.83], [2.23, 0.14, 2.74], [9.16, 0.28, 2.82], [8.09, 13.14, 11.04], [1.09, 3.28, 0.31], [1.49, 2.24, 5.74], [2.99, 8.11, 2.13], [10.67, 1.68, 4.11], [8.79, 12.18, 13.3], [7.9, 1.68, 11.45], [12.29, 10.0, 12.37], [2.68, 11.14, 5.44], [11.8, 3.0, 7.3], [10.22, 2.68, 11.2], [10.0, 8.94, 1.31], [7.69, 2.4, 7.99], [1.87, 11.51, 0.52], [9.6, 9.47, 5.61], [9.53, 0.53, 0.4], [1.67, 12.04, 11.89], [13.41, 8.79, 0.37], [12.89, 7.22, 7.65]], "Sb": [[3.48, 2.19, 3.87], [5.86, 2.69, 10.13], [13.48, 4.1, 5.43], [0.37, 12.28, 4.18], [13.08, 2.17, 3.21], [11.71, 1.72, 13.21], [8.69, 13.63, 7.59], [1.81, 6.06, 3.45], [0.67, 13.01, 8.57], [12.45, 2.26, 9.74], [11.35, 0.58, 6.39], [2.11, 3.96, 11.75], [12.37, 8.81, 9.89], [12.49, 3.93, 1.03], [13.48, 13.1, 0.81], [3.13, 4.14, 1.8], [12.19, 6.33, 11.64], [0.99, 9.8, 2.3]], "Se": [[2.64, 2.46, 7.84], [4.76, 9.06, 3.42], [1.85, 9.81, 10.87], [4.7, 9.06, 7.16], [11.81, 7.42, 1.49], [6.23, 5.56, 12.54], [7.49, 1.68, 13.77], [9.37, 4.95, 0.4], [10.14, 5.54, 3.83], [4.55, 2.66, 13.12], [4.54, 13.01, 12.0], [9.71, 5.06, 10.79], [7.08, 7.04, 5.58], [6.04, 2.98, 6.28], [11.33, 10.83, 7.0], [1.2, 10.66, 7.52], [1.92, 1.47, 10.97], [6.48, 4.79, 2.88], [4.13, 8.46, 13.86], [6.93, 1.02, 3.34], [10.75, 10.68, 2.81], [13.55, 8.12, 5.47], [3.98, 13.13, 6.2], [7.91, 8.0, 2.02], [10.44, 6.37, 7.71], [6.54, 12.45, 9.27], [7.3, 11.46, 1.21], [6.7, 6.22, 8.98], [3.57, 5.88, 5.35], [3.78, 12.41, 1.68], [8.35, 9.6, 8.03], [10.11, 13.03, 9.73], [3.5, 6.93, 10.44], [0.63, 5.55, 8.24], [12.89, 12.31, 12.14], [7.79, 11.16, 4.95], [6.48, 9.15, 11.34], [0.83, 6.94, 13.15]], "Si": [[6.68, 8.03, 7.57], [1.54, 0.93, 0.57], [8.44, 5.81, 2.31], [3.05, 0.18, 8.07], [5.71, 7.05, 10.88], [8.44, 6.0, 12.51], [9.41, 3.61, 4.82], [13.27, 10.39, 5.9], [2.6, 8.15, 12.21], [3.23, 0.89, 12.79], [8.74, 11.79, 3.01], [4.89, 7.73, 5.26], [7.21, 3.08, 4.31]]}}, "density": {"method": "The volume that VASP's r²SCAN+rVV10 gave after the learned potential's quench.", "known_error": "It was about 4% under the measured density in 32 chalcogenide glasses and films.", "g_per_cm3": 4.73}, "thermal_conductivity": {"method": "Calculated by the harmonic theory of Allen and Feldman, in r²SCAN+rVV10 without spin, by our plane-wave PAW DFT code. That relaxed the cell's atoms again at its volume, to 0.003 eV/Å, and found its force constants by perturbation theory, at 300 eV and Γ. They were interpolated to 4×4×4 wavevectors. The long-ranged forces of the Born charges are left out in this cell, where the filled and empty levels at that k-point, which may be a defect's, lie within 0.5 eV, and the levels there are smeared by 0.05 eV. A mode's diffusivity sums its couplings to the others by the heat flux, and we gave that sum's delta function a Gaussian's standard deviation of 0.46 meV, which is four spacings of the lower half of the modes. The modes have Bose–Einstein statistics, and the structure is frozen at every temperature. Anharmonicity, the long free paths of sound waves, any electrons' heat and a film's interfaces are left out.", "known_error": "It usually reads low, and it failed its check on changes. For about 35 chalcogenide glasses and films at room temperature, it gave a median of about 0.75 of the measured value, and 0.6 to 1.15 for eight in ten. Most bulk selenides read about 0.7, as did Ge₂Sb₂Te₅, the best-measured film, while one laboratory's films and two Te-rich glasses mostly read high. It followed the changes among bulk Ge–Ga–Se glasses, but among like tellurides it did worse than assuming none. Other temperatures are unchecked, and many such glasses soften or crystallise below 600 K.", "at_300_k_w_per_m_k": 0.178, "along_x_y_and_z_at_300_k_w_per_m_k": [0.153, 0.166, 0.215], "by_temperature_w_per_m_k": {"100 K": 0.161, "150 K": 0.171, "200 K": 0.175, "250 K": 0.177, "300 K": 0.178, "400 K": 0.179, "500 K": 0.18, "600 K": 0.18}}, "run_times": ["r²SCAN+rVV10 relaxation, perturbation theory and Allen–Feldman sums in our DFT code (97 atoms): 698 s on 16 vCPUs (AMD EPYC)."]}